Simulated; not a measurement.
{"formula": "Rh2O3", "space_group": "R-3c", "property": "orbital make-up of the electronic states", "method": {"name": "r²SCAN, with Löwdin's projections of the states", "program": "our DFT code", "known_error": "In our tests on 61 crystals, our DFT code and VASP agreed within 0.05 eV on a centre and 1 point on a share nine times in ten, but another choice of orbitals often changes a share by 10 to 60% of itself, and typically moves a centre by 0.1 eV, or by 0.3 for an early metal's d and 0.7 for a metal's p."}, "notes": ["Our DFT code projects the states on free atoms' orbitals, made orthogonal by Löwdin's method, and our own script averages over energy, so counts and shares are approximate.", "A shell's centre is the mean energy of the middle 80% of its filled states, over all its element's atoms, and its marks are the means around their 10% and 90% points. Its count includes its share of the bonds, so a formally empty shell has one too.", "What a shell has below the lowest energy that is counted, as in the 2s bands of N, O and F, is left out, so its count can be short.", "Energies are from the valence-band top, and states are counted down to −12 eV. A shell may have gaps between its marks, so its centre is a mean and needn't be a level. Weight in a distant band can pull a mark far out, and the centre too.", "The shares of the highest filled and the lowest empty state are means over any states that are degenerate with them. Those within 0.3 eV can differ, since a flatter band nearby can outweigh that state.", "The rest of the states lies in shells that aren't named, such as most elements' outer s, or in no orbital, as between the atoms. Most metals' empty p shells aren't projected on, so their neighbours' counts and shares take in part of that weight.", "The remaining notes are on the crystal's structure and ground state.", "A real form can lie above another if it is made at high pressure or temperature. DFT can also misrank two forms, as r²SCAN puts rutile above anatase, and hcp Co above bcc."], "caution": "The crystal's structure or ground state is in some doubt; see the notes after the results.", "structure": {"cell": {"a": 5.139, "c": 13.878}, "sites": [["Rh", "12c", 0, 0, 0.151], ["O", "18e", 0.2998, 0, 0.25]], "relaxed_in": "r²SCAN", "starting_structure": "a calculated one from the Materials Project"}, "values": {"filled_shells": {"Rh 4d": {"electrons_per_atom": 7.3, "centre_eV": -2.68, "lower_mark_eV": -7.0, "upper_mark_eV": -0.6}, "O 2p": {"electrons_per_atom": 4.8, "centre_eV": -5.31, "lower_mark_eV": -7.5, "upper_mark_eV": -1.8}}, "shares_within_0.3_eV_of_the_valence_band_top_percent": {"Rh 4d": 73, "O 2p": 25, "the rest": 3}, "shares_within_0.3_eV_of_the_conduction_band_bottom_percent": {"Rh 4d": 70, "O 2p": 18, "the rest": 12}, "shares_of_the_highest_filled_state_percent": {"Rh 4d": 71, "O 2p": 26, "the rest": 3}, "shares_of_the_lowest_empty_state_percent": {"Rh 4d": 74, "O 2p": 11, "the rest": 15}}, "ground_state": {"method": "r²SCAN", "program": "our DFT code", "energy_above_hull_meV_per_atom": 7, "magnetic_order": "none"}, "notes_on_the_results": {"notes": ["The remaining notes are on the crystal's structure and ground state.", "The crystal lies 7 meV per atom above another structure of this formula, one from the Materials Project in space group Pbca.", "In our tests on compounds of Rh, Ir, Pd, Pt or Au with oxygen or a halogen, so narrow a gap in r²SCAN was typically 45 to 65% narrower than HSE06's, which may itself be too wide."]}, "run_times": {"this_property": ["Our DFT code, r²SCAN single point with density of states (10 atoms, 7×7×7 k-mesh, 13×13×13 k-mesh for the density of states): 7 s on 16 vCPUs (AMD EPYC)."]}}